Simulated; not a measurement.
{"formula": "SrPu2H8", "space_group": "C2/m", "property": "electric field gradients and quadrupole couplings", "method": {"name": "r²SCAN", "program": "dft", "known_error": "In our tests on 74 crystals, none a known magnet or with a U, 83 quadrupole couplings lay typically 10% from the measured ones, but small ones can be far off, and in four salts with nearly degenerate d orbitals Fe's Mössbauer splittings were mostly 1.6 to 3 times too large."}, "notes": ["The gradients are for atoms at rest. Vzz is the tensor's principal value of largest size. A coupling is the size of eQVzz/h, for the isotope's tabulated quadrupole moment Q (Stone, IAEA, INDC(NDS)-0833, 2021). A site's number counts its element's sites in the structure's order.", "Spin–orbit coupling is left out, which can move the gradients at and beside Pu. In our tests it moved some heavy elements' by next to nothing, and Bi's in Bi₂Se₃ by over half.", "The gradients are those of the magnetic state, whose order, uneven filling of the orbitals or slight distortion can give a site a gradient or an asymmetry that the structure's symmetry forbids. Where it makes a site's atoms differ, the largest is given. An NQR line leaves out the hyperfine field of that order, which would split it.", "Our tests had no ²H.", "The remaining notes are on the crystal's structure and ground state.", "A partly filled 5f shell has several states in r²SCAN, and a calculation can end in one that is up to 0.1 eV per atom above the lowest, with another gap and another ranking of the magnetic orders. An order of the 5f electrons can distort a crystal far more here than it really does: in our tests it strained a cubic one by 3.5%.", "r²SCAN puts the filled 5f levels of plutonium too high and the empty ones too low, so the real gap may be much wider than r²SCAN's.", "With spin–orbit coupling a gap in r²SCAN is usually too narrow, so it needn't be nearer the real one than the gap without.", "r²SCAN can choose the wrong magnetic order, or give one to a crystal that really has none."], "caution": "Some of these results are doubtful; see the notes after them.", "values": {"sites": {"Sr": {"Vzz_1e21_V_per_m2": 3.38, "asymmetry": 0.87, "isotope": "87Sr", "quadrupole_coupling_size_MHz": 24.9, "highest_NQR_line_MHz": 3.89}, "Pu": {"Vzz_1e21_V_per_m2": null}, "H1": {"Vzz_1e21_V_per_m2": 0.175, "asymmetry": 0.98, "isotope": "2H", "quadrupole_coupling_size_MHz": 0.012, "highest_NQR_line_MHz": 0.012}, "H2": {"Vzz_1e21_V_per_m2": -0.129, "asymmetry": 0.22, "Vzz_axis": "at 32° to the line to its nearest atom, an H", "isotope": "2H", "quadrupole_coupling_size_MHz": 0.0089, "highest_NQR_line_MHz": 0.0072}, "H3": {"Vzz_1e21_V_per_m2": -0.035, "asymmetry": 0.95, "Vzz_axis": "towards a neighbouring H", "isotope": "2H", "quadrupole_coupling_size_MHz": 0.0024, "highest_NQR_line_MHz": 0.0024}, "H4": {"Vzz_1e21_V_per_m2": 0.21, "asymmetry": 0.54, "Vzz_axis": "at 86° to the line to its nearest atom, an H", "isotope": "2H", "quadrupole_coupling_size_MHz": 0.015, "highest_NQR_line_MHz": 0.013}}}, "structure": {"cell": {"a": 12.599, "b": 3.784, "c": 5.584, "beta": 115.35}, "sites": [["Sr", "2a", 0, 0, 0], ["Pu", "4i", 0.3199, 0, 0.3374], ["H", "4i", 0.1566, 0, 0.4331], ["H", "4i", 0.1704, 0, 0.8993], ["H", "4i", 0.3215, 0, 0.7691], ["H", "4i", 0.4958, 0, 0.2957]], "relaxed_in": "r²SCAN", "starting_structure": "a guess, made by putting other elements into a known structure and scaling its cell"}, "ground_state": {"method": "r²SCAN", "program": "dft", "energy_above_hull_meV_per_atom": 8, "magnetic_order": "antiferromagnetic"}, "notes_on_the_results": {"notes": ["In 10²¹ V/m², Vzz comes out as +9.98 (asymmetry 0.23) at Pu. That isn't given as a value, since the f shell may be partly filled, and this calculation can't be relied on for which of its orbitals are filled.", "Where the asymmetry is near 1, Vzz's sign and axis say little.", "The remaining notes are on the crystal's structure and ground state.", "The crystal's relaxation began in space group Immm with 11 atoms in the primitive cell, and didn't keep that symmetry.", "The ground state's moments on plutonium are the spins alone, without the orbital moments that spin–orbit coupling brings. The real moments on plutonium, and their order, may be quite different, or they may vanish.", "Against the structure on which the magnetic orders were first compared, the lowest one's relaxation strains the crystal by up to 4.5% and shifts atoms by up to 0.28 Å."]}, "run_times": {"this_property": ["r²SCAN single point with electric field gradients (44 atoms, 256 k-points, spin-polarised): 5.5 min on 16 vCPUs (Intel Xeon)."]}}